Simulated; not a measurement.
{"formula": "ScMgZr2C", "space_group": "P4/mmm", "property": "optical response and colour of a metal", "method": {"name": "r²SCAN", "program": "dft", "known_error": "In our tests on 21 metals, its reflectance near 633 nm missed the measured one by 4 percentage points in the median, but by 19 to 28 in copper, TiN and AuAl₂, and in an earlier test by 38 in VN."}, "notes": ["The spectrum is that of independent particles, without local fields or spin–orbit coupling. The free electrons' damping isn't calculated, but taken as 0.1 eV. The transitions between bands are smeared by 0.1 eV, and their lifetimes, which would smooth peaks and dips, are left out.", "A reflectance is a flat surface's at normal incidence, and the colour is that of its mirror reflection in daylight. They and ε are means over polarisations. The film is free-standing and has that mean ε, and the sunlight is AM1.5G. The sphere is far smaller than the wavelength, and a value for a range is a mean over photon energy. The dip is the lowest clear local minimum from 390 to 750 nm, and its place is only rough.", "The lowest plasmon is taken as the first energy at which ε₁ rises through zero with an ε₂ under 2, or under 5 if that zero is sharp. The strongest peak of energy loss can lie far higher. Over 8 eV ε₁ often grazes zero, so the plasmon can be many eV wide, and another zero could have counted. Its energy hasn't been tested against measurement."], "values": {"unscreened_plasma_energy_of_free_electrons_eV": 3.09, "least_unscreened_plasma_energy_over_polarisations_eV": 2.86, "polarisation_of_plasmon_and_onset": "across c", "lowest_plasmon_eV": 15.26, "interband_onset_eV": null, "reflectance_percent": {"450 nm": 46, "550 nm": 49, "633 nm": 44, "650 nm": 44}, "permittivity_at_633_nm": {"ε1": 7.2, "ε2": 15}, "dip_in_reflectance": {"wavelength_nm": 410, "reflectance_percent": 42}, "interband_ε2": {"0.5 eV": 12, "0.75 eV": 17, "1 eV": 20, "1.25 eV": 21, "1.5 eV": 19, "2 eV": 16, "3 eV": 12, "5 eV": 8.6}, "colour_CIELAB": {"L*": 75, "a*": -4, "b*": 2, "C*": 5}, "sunlight_absorbed_by_an_opaque_piece_percent": 52, "daylight_through_a_10_nm_film_percent": 26, "width_of_hyperbolic_range_eV": 0.0, "absorption_of_a_small_sphere_in_water_um2_per_um3": {"400 to 700 nm": 15, "700 to 1350 nm": 5.6}, "mean_interband_ε2_from_800_to_2500_nm": 18}, "structure": {"cell": {"a": 4.607, "c": 4.573}, "sites": [["Sc", "1a", 0, 0, 0], ["Mg", "1c", 0.5, 0.5, 0], ["Zr", "2e", 0, 0.5, 0.5], ["C", "1b", 0, 0, 0.5]], "relaxed_in": "r²SCAN", "starting_structure": "a calculated one from the Alexandria database"}, "ground_state": {"method": "r²SCAN", "program": "dft", "energy_above_hull_meV_per_atom": 61, "magnetic_order": "none"}, "notes_on_the_results": {"notes": ["The free electrons' plasma energy is 3.09 eV (3.2 across c and 2.9 along c). The plasmon is given for light polarised across c, where the crystal conducts best. That polarisation's ε₁ first rises through zero at 0.58 eV, but with an ε₂ of 19 that is too damped to count as a plasmon. The lowest zero that is sharp, or has little loss, is the plasmon at 15.26 eV.", "Up to 8 eV, the mean ε₂ of the transitions between bands has 5 peaks, of which the lowest in energy and the most prominent are 21 at 1.2 eV, 18 at 2.2 eV, 16 at 3.3 eV and 8.6 at 5.0 eV. For light polarised across c, the ε₂ of the transitions between bands is already over 1 at 0.3 eV, the lowest energy that is looked at, so no onset is given. A clear window, in which it stays under 1 just above the plasmon, is looked for only where the plasmon lies under 5 eV.", "At 633 nm, depending on the polarisation, it reflects 43% across c and 46% along c, a contrast of 2 points by the unrounded values.", "Between 0.5 and 5 eV, a small sphere of it in water absorbs with its most prominent peak at 3.88 eV, where its cross-section for each volume is 68 μm² per μm³ and ε is −2.5 + 4.6i for the polarisation that absorbs most. The sphere's plasmon needs ε₁ near −3.5 and a small ε₂.", "From 2.29 eV to 3.12 eV, ε₁ is negative for one polarisation and positive for another, and that is the widest of several such stretches. But to count as hyperbolic it has to be larger in size than ε₂ in both, and no such range is 0.05 eV wide. Within that stretch it comes nearest at 2.75 eV, where ε is 2.7 + 13i across c and −2.6 + 12i along c."]}, "run_times": {"this_property": ["r²SCAN single point with independent-particle optics (5 atoms, 588 k-points, 294-point k-mesh for the optics, 70 bands, k·p interpolation between the k-points): 25 s on 4 vCPUs (Intel Xeon)."]}}